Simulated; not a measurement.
{"film": "amorphous In–Zn oxide (In:Zn = 2:1)", "defect": "one H in an oxygen vacancy", "method": "Plane-wave PAW DFT in VASP 6.6.1, with the potentials In_d, Ga_d_GW, Zn, O and H, at 450 eV, in a periodic amorphous cell of about 72 metal atoms, made self-consistent at the one k-point (¼, ¼, ¼). Each run begins with a rough one in PBEsol, which in a charged cell gives a BRMIX warning, as it starts from neutral atoms. Every run is a single point at a structure that r²SCAN relaxed in our DFT code, in a cell that a learned potential had quenched. A defect's structure is a minimum from a search about one site. It needn't be the lowest there, nor its charge the stable one. The cell has one defect for about 100 O, and a uniform background cancels any charge. Its O are matched to the perfect film's by the least movement, which also names any vacant site, and a distance from the defect is from the nearest of that site and its H. r²SCAN and LAK are meta-GGAs, and HSE06 is a screened hybrid. A quadrupole coupling, as NMR sees it, is C_Q = eQV_zz/h, where V_zz is the largest principal value in size of the electric field gradient at the nucleus, with the atoms at rest and no spin. η is that tensor's asymmetry, from 0 to 1, and near 1 the sign of C_Q means little. Q is 2.85783 for ²H, −25.58 for ¹⁷O, 772 for ¹¹⁵In, 107 for ⁷¹Ga and 122 for ⁶⁷Zn, in mb (Pyykkö, Mol. Phys. 116, 1328, 2018), the last good to 8%. The cores are frozen, so their polarisation is left out. The atoms described are any H, any hydroxyl's O, the nearest metal to any H on metal and, where electrons are trapped, the nearby metal or pair of metals whose spheres gain most s electrons in r²SCAN. Beside an H, those must also match the metals that hold the electrons in our DFT code. If that leaves no O or no metal, the most changed one is added, which is that within 4 Å whose 1s level the defect moves most, up or down. In, Ga and Zn count as bonded to O within 2.65, 2.35 and 2.5 Å, and to H within 2.45, 2.2 and 2.25, and H to O within 1.3.", "film's_making": "The film is modelled by 8 cubic, periodic and stoichiometric cells of 168 atoms, with no surface and no hydrogen of their own. A learned potential cooled each from a melt, at 30 K/ps from 1,900 to 700 K, at no pressure. Most compositions were cooled more slowly, but those like this one then tend to crystallise. r²SCAN relaxed the cells to zero pressure, though a cube keeps a shear stress of about 1 GPa, and aged them: it put a vacancy (neutral, and +2) or a proton at each O, or a hydride beside each metal atom, relaxed, undid that and relaxed again, and kept any form that was over 0.04 eV lower with no O–O or metal–metal bond. A wider search can still find lower ones. A sputtered or ALD film isn't made so, and its structure may differ.", "known_errors": "Against PySCF's r²SCAN with all electrons in 11 small molecules, the gradients at In, Ga and Zn were on average 10 to 12% too small with the usual potentials, and 2 to 4% with semicore ones, which free the next s and p shells. With either they were about 4% too small at O, and 3% too large at H. In four cells of amorphous InGaZnO₄, semicore potentials raised In's by 10%, Ga's by 9% and Zn's by 4%. No value here is corrected for that. In five defects' cells with the usual potentials, a cutoff of 600 eV or four k-points moved an element's in r²SCAN by under 1% on average. No larger cell was tried, and no second code has repeated a film.", "lab_check": "Against seven measured couplings of Zn, Ga and O in crystalline oxides and hydroxides, r²SCAN's median miss was 20%, which misses our bar of 15%, LAK's 20% and HSE06's 18%. r²SCAN's were 20 to 26% too small at three Ga, 43% at the one Zn, and up to 17% too large at three O. With semicore potentials, which we tried afterwards, its median miss was 18%. We found none at In or H, or in a film.", "series": "Quadrupole couplings: single H atoms in oxygen vacancies in amorphous In–Zn oxide (In:Zn = 2:1)", "cell": {"name": "cell 7, site 78", "atoms_with_no_defect": "In48 Zn24 O96", "side_Å": 13.01, "film's_density_g/cm³": 6.48}, "charge": "+1", "hydrogen_is": "H on metal", "metals_about_the_vacant_site_in_the_perfect_film": "In3Zn", "atoms_within_4_Å_of_the_defect_or_described_below,_by_their_numbers_in_this_cell,_xyz_in_Å": "the vacant site: 0.44 -0.83 0.51; H 167: 0.00 0.00 0.00; In 7: -1.18 -1.29 -0.78; In 32: 1.53 1.10 -0.76; Zn 60: 0.83 -1.52 2.73; O 117: 0.60 -1.99 -1.63; In 29: -0.50 1.72 1.74; O 105: 1.44 1.83 1.22; O 135: -0.46 -0.07 2.87; In 5: 2.52 -2.33 -0.43; O 128: 2.30 -2.47 1.70; O 150: 2.99 -0.35 -0.52; O 153: -2.11 0.33 -1.87; O 147: -0.71 2.57 -1.12; O 98: -2.45 -1.71 0.79; O 77: -2.46 1.55 1.15; O 142: 1.20 0.90 -2.81; Zn 53: -2.55 1.84 -0.74; O 94: -0.52 -2.96 3.03; In 47: -0.89 1.64 -3.09; O 109: -1.14 -4.04 -0.42; Zn 65: -0.94 -4.16 1.51; In 31: -3.13 -0.23 2.11; In 41: 1.03 -1.12 -3.61; O 103: 2.41 -0.90 3.91", "about_this_form": ["The film doesn't go back once this defect is undone, so its changes include a lasting rearrangement."], "nuclei": [{"nucleus": "²H of atom 167", "is": "an H on metal", "neighbours_(and_how_many_O_each_metal_has)": "In at 1.92 Å (4 O), In at 2.03 Å (4 O); nearest O at 2.63 and 2.65 Å", "C_Q_MHz": {"r²SCAN": 0.043, "LAK": 0.045, "HSE06": 0.044}, "η": {"r²SCAN": 0.42, "LAK": 0.43, "HSE06": 0.42}}, {"nucleus": "¹⁷O of atom 142", "is": "the most changed O within 4 Å", "neighbours_(and_how_many_O_each_metal_has)": "Zn at 1.98 Å (4 O), In at 2.09 Å (4 O), In at 2.18 Å (6 O), In at 2.23 Å (6 O)", "from_the_defect_Å": 3.18, "in_the_perfect_film": "In at 2.02 Å (5 O), In at 2.10 Å (6 O), In at 2.13 Å (6 O)", "moved_from_there_Å": 0.44, "in_the_perfect_film_in_r²SCAN": {"C_Q_MHz": 4.17, "η": 0.78}, "C_Q_MHz": {"r²SCAN": -3.04, "LAK": -2.87, "HSE06": -3.14}, "η": {"r²SCAN": 0.15, "LAK": 0.19, "HSE06": 0.12}}, {"nucleus": "¹¹⁵In of atom 7", "is": "the nearest metal to an H on metal", "neighbours": "O at 2.06, 2.10, 2.16 and 2.20 Å; H at 1.92 Å; nearest metal Zn at 2.93 Å", "from_the_defect_Å": 1.92, "in_the_perfect_film": "O at 2.12, 2.15, 2.17, 2.18, 2.24 and 2.34 Å; nearest metal In at 2.96 Å", "moved_from_there_Å": 0.3, "in_the_perfect_film_in_r²SCAN": {"C_Q_MHz": 176, "η": 0.55}, "C_Q_MHz": {"r²SCAN": -179, "LAK": -176, "HSE06": -189}, "η": {"r²SCAN": 0.79, "LAK": 0.81, "HSE06": 0.75}}], "other_atoms_within_4_Å": {"columns": "the atom (and its neighbours), its distance from the defect in Å, C_Q in MHz in the perfect film in r²SCAN, the same here in r²SCAN, LAK and HSE06, and η here in r²SCAN", "rows": ["In 32 (4 O and 1 H, was 5 O) 2.03 -212 -164 -162 -174 0.21", "Zn 60 (4 O, was 5 O) 2.36 -12.6 31.0 31.7 31.3 0.30", "O 117 (In4) 2.44 1.60 -1.17 -1.12 -1.21 0.56", "In 29 (4 O) 2.49 -352 -328 -327 -348 0.69", "O 105 (In2Zn) 2.63 -2.93 -2.57 -2.33 -2.72 0.63", "O 135 (InZn2, was In2Zn2) 2.64 -1.64 3.44 3.20 3.61 0.21", "In 5 (5 O) 2.73 196 -353 -352 -372 0.09", "O 128 (In3Zn) 2.75 2.23 0.57 0.59 -0.59 0.88", "O 150 (In3) 2.79 3.00 4.06 3.74 4.29 0.19", "O 153 (In2Zn2) 2.84 -1.91 -1.92 -1.82 -2.06 0.73", "O 147 (InZn2) 2.89 -2.05 2.21 2.07 2.33 0.89", "O 98 (In3) 3.03 5.69 5.50 5.11 5.79 0.16", "O 77 (In2Zn2) 3.13 -2.36 2.90 2.68 3.06 0.64", "Zn 53 (4 O) 3.23 16.0 17.5 17.9 17.9 0.84", "O 94 (InZn3) 3.43 2.43 1.94 1.80 2.03 0.62", "In 47 (6 O) 3.61 -141 -182 -181 -193 0.21", "O 109 (In2Zn2) 3.69 -1.73 2.93 2.87 2.99 0.92", "Zn 65 (4 O) 3.74 22.3 23.9 24.4 24.1 0.59", "In 31 (5 O, was 6 O) 3.78 218 266 265 278 0.41", "In 41 (6 O) 3.92 -160 -152 -151 -162 0.66", "O 103 (In2Zn2) 3.93 -4.46 -4.00 -3.76 -4.25 0.21"]}, "run_times": ["r²SCAN ground state, with core levels and field gradients, in VASP, 2 runs (168 atoms): 639 to 769 s each on 16 vCPUs (AMD EPYC, Intel Xeon).", "LAK ground state, with core levels and field gradients, in VASP (168 atoms): 694 s on 16 vCPUs (AMD EPYC).", "HSE06 ground state, with core levels and field gradients, in VASP (168 atoms): 2,537 s on 16 vCPUs (Intel Xeon)."]}